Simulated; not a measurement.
{"formula": "CaCoGeO4", "space_group": "Pnma", "property": "band gap", "method": {"name": "HSE06, without phonons or spin–orbit coupling", "program": "dft", "known_error": "In our tests on 44 magnetic insulators of 3d metals, HSE06 missed the measured gap, mostly an edge of absorption, by 0.7 eV on average, and was usually too wide."}, "notes": ["The least direct gap is taken within one spin.", "Excitations within a partly filled d shell can absorb light far below this gap.", "Coordinates of k are in the reciprocal axes of the conventional cell.", "The remaining notes are on the crystal's structure and ground state.", "r²SCAN+U can choose the wrong magnetic order, or give one to a crystal that really has none."], "caution": "The crystal's structure or ground state is in some doubt; see the notes after the results.", "values": {"band_gap_eV": 4.01, "gap_type": "between opposite spins", "valence_top_at": "zone-boundary point k = (0, 0.5, 0.5)", "conduction_bottom_at": "Γ", "least_direct_gap_eV": 4.02, "least_direct_gap_at": "Γ", "sizes_of_the_largest_moments_within_atomic_spheres_μB": {"Co": 2.65}}, "structure": {"cell": {"a": 11.251, "b": 6.399, "c": 5.019}, "sites": [["Ca", "4c", 0.2267, 0.25, 0.4896], ["Co", "4a", 0, 0, 0], ["Ge", "4c", 0.42, 0.25, 0.9239], ["O", "4c", 0.0578, 0.25, 0.7504], ["O", "4c", 0.4202, 0.25, 0.2721], ["O", "8d", 0.1486, 0.5327, 0.2711]], "relaxed_in": "r²SCAN+U (U = 2.3 eV on Co)", "starting_structure": "a calculated one from the Materials Project"}, "ground_state": {"method": "r²SCAN+U", "program": "dft", "energy_above_hull_meV_per_atom": 0, "band_gap_eV": 2.97, "magnetic_order": "ferromagnetic", "kind_of_order_is_decided_in_this_method": false}, "notes_on_the_results": {"notes": ["The valence top is in the minority spin, and the conduction bottom in the other.", "The remaining notes are on the crystal's structure and ground state.", "The magnetic order is undecided, since the lowest states are too close to rank with confidence.", "The gap depends on the order: in r²SCAN+U and on the same k-points, another state, with opposed spins and no net moment, has a gap that is 0.11 eV wider."]}, "run_times": {"this_property": ["HSE06 single point with band energies (28 atoms, 24 k-points, bands at 4 k-points, spin-polarised): 2.5 min on 16 vCPUs (AMD EPYC)."]}}